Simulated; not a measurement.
{"formula": "K3Cu2HgCl9", "space_group": "C2/m", "property": "magnetic ground state among collinear orders", "method": {"name": "r²SCAN+rVV10", "program": "dft", "known_error": "On oxides and halides that come out as metals without a U in our tests, it told rightly whether a magnet has a net moment or is an antiferromagnet in 25 of 44, and gave moments to 32 of 38 that have no magnetic order. Its competing phases and elements may have used any of our builds. Put on one zero, their energies agreed within 0.13 meV per atom in nine of ten, but about one magnetic run in fifty ended in another state."}, "notes": ["The moments are spins alone, and a site's is that within a sphere whose radius is about 0.4 of its atom's shortest bond.", "A label such as Cl2 counts that element's sites, in the structure's order.", "The values with spin–orbit coupling rest on a further run, with no atom moved and the spins started along c. All the others leave it out.", "r²SCAN binds monovalent Cu in halides too weakly against divalent Cu and the metal, by 0.3 to 0.5 eV for each Cu atom in our tests against measurement. So it makes the real CuCl, CuBr and CuI unstable, and halides with less Cu too stable.", "Without a U, r²SCAN+rVV10 can turn an insulating oxide or halide with moments into a metal.", "r²SCAN+rVV10 can give a metal moments that are too large, or that the real one lacks, and can choose the wrong order."], "caution": "Some of these results are doubtful; see the notes after them.", "values": {"magnetic_order": "antiferromagnetic", "kind_of_order_is_decided_in_this_method": true, "net_moment_μB_per_formula_unit": 0.0, "site_moments_μB": {"Cu": [0.37, -0.37], "Cl2": [0.07, -0.07], "Cl3": [0.04, -0.04]}, "with_spin_orbit": {"sizes_of_spin_moments_μB": {"Cu": 0.39}}, "without_it_on_the_same_k_points": {"sizes_of_spin_moments_μB": {"Cu": 0.4}}, "list_of_orders": [{"order": "the ground state's order (spins opposed in 1/3 of the Cu–Cu pairs at 4.79 Å and 1/3 at 7.16 Å)", "energy_meV_per_magnetic_atom": -2.9}, {"order": "spins opposed in none of the Cu–Cu pairs at 4.79 Å and all at 7.16 Å (0.2 μB on Cu)", "energy_meV_per_magnetic_atom": -2.6}, {"order": "parallel spins (0.2 μB on Cu)", "energy_meV_per_magnetic_atom": 0}, {"order": "spins opposed in all of the Cu–Cu pairs at 4.79 Å and none at 7.16 Å (0.2 μB on Cu)", "energy_meV_per_magnetic_atom": 0.3}]}, "structure": {"cell": {"a": 11.969, "b": 6.972, "c": 8.568, "beta": 90.41}, "sites": [["K", "2a", 0, 0, 0], ["K", "4i", 0.331, 0, 0.326], ["Cu", "4i", 0.3349, 0, 0.846], ["Hg", "2c", 0, 0, 0.5], ["Cl", "2b", 0, 0.5, 0], ["Cl", "4e", 0.25, 0.25, 0], ["Cl", "4i", 0.1816, 0, 0.6756], ["Cl", "8j", 0.0801, 0.2583, 0.3168]], "relaxed_in": "r²SCAN+rVV10", "starting_structure": "a calculated one from the Alexandria database"}, "ground_state": {"method": "r²SCAN+rVV10", "program": "dft", "energy_above_hull_meV_per_atom": 45}, "notes_on_the_results": {"notes": ["By their coarse meshes of k-points, the list's energies can be several meV off.", "The crystal's relaxation began in space group P-3m1 with 15 atoms in the primitive cell, and didn't keep that symmetry.", "Spins are opposed in all of the Cu–Cu pairs at 4.74 Å and in none at 4.83 Å. The spins form alternating (012) layers, 1.8 Å apart. The pairs that Cl bridges at over 140° are Cu–Cl–Cu at 4.74 Å (180°), all opposed; and Cu–Cl–Cu at 4.83 Å (180°), all parallel.", "This is the lowest state found from nine collinear starts. The list's distances and energies, per Cu, are from rougher runs with fewer k-points, on the structure relaxed from parallel spins. With the two compared states relaxed and with the full k-points, this state lies 11.2 meV per Cu below parallel spins. The list leaves out the state without moments, which lies at +3.0.", "The ground state's Fermi level lies about 0.6 eV below a gap of about 0.7 eV, with 4 holes between them for every 30 atoms."]}}